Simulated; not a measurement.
{"formula": "C", "space_group": "P6_3/mmc", "property": "the elastic constants, and the bulk, shear and Young's moduli", "method": {"name": "small strains, starting from the crystal as relaxed in r²SCAN+D4", "program": "our DFT code", "run_in": "r²SCAN+D4", "as_run": ["Our DFT code strained the relaxed crystal, in r²SCAN+D4."], "by_quantity": ["bulk modulus: r²SCAN+D4, Hill's mean"], "in_general": "The cell is strained slightly along each independent direction, its atoms are relaxed, and the elastic constants are read from the stresses, in the ground state's own method and magnetic order. The moduli are Hill's means for a dense polycrystal at 0 K. They say how a perfect crystal gives at first, and nothing of when it yields or breaks. Our DFT code, VASP or ABINIT gives the forces and stresses, and our own scripts fit the constants to them. Outside our DFT code they also relax the atoms, and they correct VASP's stress for its cutoff."}, "notes": ["Our DFT code strained the relaxed crystal, in r²SCAN+D4."], "caution": "Some of these results are doubtful; see the notes after them.", "structure": {"cell": {"a": 2.453, "c": 6.752}, "sites": [["C", "2b", 0, 0, 0.25], ["C", "2c", "1/3", "2/3", 0.25]], "relaxed_in": "r²SCAN+D4", "starting_structure": "a measured one from the Crystallography Open Database"}, "values": {"bulk_modulus_in_GPa": 162, "shear_modulus_in_GPa": 119, "Young's_modulus_in_GPa": 286}, "notes_on_the_results": {"notes": ["Elastic constants in GPa (atoms relaxed under strains of about 2%, x along a and y in the plane of a and b): C₁₁ = 1099, C₁₂ = 190, C₁₃ = −5.0, C₃₃ = 37.5, C₄₄ = 3.6.", "A polycrystal, by Hill's mean: bulk modulus 162 GPa, shear modulus 119 GPa, Young's modulus 286 GPa, Poisson's ratio 0.20. The crystal is so anisotropic that the mean is only a rough guide, since Reuss's and Voigt's bounds put the bulk modulus between 34.9 and 288 GPa and the shear modulus between 8.5 and 229 GPa.", "A scan of these strained cells with the program dftd4 found no sharp step in D4."]}, "run_times": {"this_calculation": ["Our DFT code, r²SCAN+D4 relaxation in a fixed cell for the elastic constants, 5 runs (4 atoms, 9,900 k-points): from 4 s (1 step) to 54 s (6 steps) on 16 vCPUs, summing to 90 s.", "dftd4, D4 dispersion coefficients under strain (4 atoms): 2 s on 4 vCPUs (Intel Xeon).", "Together these used 24 vCPU-minutes."]}}